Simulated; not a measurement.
{"formula": "WB2", "space_group": "R-3m", "property": "Bader charges", "method": {"name": "r²SCAN, with Bader's analysis of the density", "program": "our DFT code", "known_error": "In our tests on over 100 crystals, our DFT code's and VASP's mean charges of an element differed by 0.01 e in the median, and by about 0.3 e at most, in perchlorates, where our DFT code's match a calculation with all the electrons."}, "notes": ["Sites are numbered by element in the order of the structure's list, and are given only where an element's atoms differ by 0.05 e or more.", "A Bader charge is not an oxidation state: in a salt it's usually smaller, and in an alloy it also counts how the atoms share the space.", "Our own script averages the atoms' charges, and gives any maximum of the density on a bond between two like atoms of a non-metal or metalloid to those atoms.", "Electrons between the atoms, as in an electride, count as an atom's unless the density has a maximum there.", "The values leave out spin–orbit coupling."], "structure": {"cell": {"a": 3.009, "c": 20.951}, "sites": [["W", "6c", 0, 0, 0.0761], ["B", "6c", 0, 0, 0.1818], ["B", "6c", 0, 0, 0.332]], "relaxed_in": "r²SCAN", "starting_structure": "a calculated one from the Alexandria database"}, "values": {"mean_charges_e": {"W": 1.07, "B": -0.53}, "charges_of_unlike_sites_e": {"B1": -0.47, "B2": -0.6}, "mean_basin_volumes_Å3": {"W": 12.4, "B": 7.5}}, "ground_state": {"method": "r²SCAN", "program": "our DFT code", "energy_above_hull_meV_per_atom": 28, "magnetic_order": "none"}, "notes_on_the_results": {"notes": ["The remaining notes are on the crystal's structure and ground state.", "The crystal lies 28 meV per atom above another structure of this formula, one from our own calculations in space group P6_3/mmc."]}, "run_times": {"this_property": ["Our DFT code, r²SCAN single point with Bader charges (6 atoms, 2,000 k-points): 26 s on 4 vCPUs (AMD EPYC)."]}}